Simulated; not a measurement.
{"formula": "Sr3MnAs3", "space_group": "Pnma", "property": "relaxed structure and formation energy", "method": {"name": "r²SCAN+rVV10", "program": "dft"}, "notes": ["A learned potential took the relaxation's first steps, and DFT finished it. No distortion of lower symmetry was looked for, except any that an order of spins or orbitals brings, so the crystal may be unstable against one.", "The hull is built from a list of measured and predicted phases of these elements, in the same method. Most of those were relaxed by a learned potential and then loosely by DFT, which in a few left the potential's cell as it was.", "In our tests the cohesive energies of 22 transition metals missed by 0.4 eV per atom on average, and a compound carries its elements' errors in proportion.", "The states at the Fermi level are averaged over about 0.1 eV.", "A label such as Sr1 counts that element's sites, in the structure's order.", "Our list of phases has no other structure of this formula, so none was compared.", "r²SCAN+rVV10 can give a metal moments that are too large, or that the real one lacks, and can choose the wrong order."], "values": {"formation_energy_eV_per_atom": -1.162, "energy_above_hull_meV_per_atom": 57, "cohesive_energy_eV_per_atom": 3.8, "band_gap_eV": 0.0, "states_at_fermi_level_per_eV_per_atom": 0.28, "unenhanced_sommerfeld_coefficient_mJ_per_K2_per_mol_of_atoms": 0.66, "density_g_per_cm3": 4.62, "volume_Å3_per_atom": 27.86, "magnetic_order": "ferromagnetic", "kind_of_order_is_decided_in_this_method": true, "net_moment_μB_per_formula_unit": 4.0, "dimensions_of_bonding": 3, "is_polar": false, "nearest_neighbours_Å": {"Mn–As": 2.55, "Sr–As": 3.03}, "neighbours": {"Sr1": "6 As at 3.11 to 3.33 Å [SrAs₆ octahedron, angles 81 to 97°]", "Sr2": "5 As (2 at 3.03, 2 at 3.16 and 1 at 3.19 Å) and 2 Mn at 3.30 Å [1 more As at 3.71 Å]", "Sr3": "6 As at 3.11 to 3.61 Å [SrAs₆ octahedron, uneven bonds, angles 81 to 99°]", "Mn": "4 As (2 at 2.55 and 2 at 2.56 Å) and 2 Sr at 3.30 Å [MnAs₄ tetrahedron, angles 102 to 120°]", "As1": "2 Mn at 2.56 Å (120° apart) and 5 Sr at 3.18 to 3.33 Å", "As2": "1 Mn at 2.55 Å and 6 Sr (5 at 3.03 to 3.13 and 1 at 3.61 Å)", "As3": "1 Mn at 2.55 Å and 6 Sr (2 at 3.11, 2 at 3.16 and 2 at 3.31 Å)"}, "shortest_distances_of_other_pairs_Å": {"Sr–Sr": 3.59}, "lowest_mixture_of_other_formulas": [{"formula": "Sr2MnAs2", "space_group": "Ibam", "share_of_atoms": 0.714, "formation_energy_eV_per_atom": -1.187, "structure_is_from": "Alexandria"}, {"formula": "SrAs", "space_group": "P-62m", "share_of_atoms": 0.286, "formation_energy_eV_per_atom": -1.297, "structure_is_from": "the Materials Project"}], "energy_above_that_mixture_meV_per_atom": 57}, "structure": {"cell": {"a": 12.681, "b": 4.446, "c": 13.835}, "sites": [["Sr", "4c", 0.073, 0.25, 0.1058], ["Sr", "4c", 0.2769, 0.25, 0.2854], ["Sr", "4c", 0.3594, 0.25, 0.9913], ["Mn", "4c", 0.0527, 0.25, 0.7037], ["As", "4c", 0.0335, 0.25, 0.3434], ["As", "4c", 0.1003, 0.25, 0.8826], ["As", "4c", 0.234, 0.25, 0.6232]], "relaxed_in": "r²SCAN+rVV10", "before_relaxation": {"source": "a calculated one from the Alexandria database", "space_group": "Pnma", "cell": {"a": 12.793, "b": 4.477, "c": 13.931}, "sites": [["Sr", "4c", 0.0754, 0.25, 0.105], ["Sr", "4c", 0.2793, 0.25, 0.2862], ["Sr", "4c", 0.3631, 0.25, 0.9919], ["Mn", "4c", 0.0516, 0.25, 0.7045], ["As", "4c", 0.0323, 0.25, 0.3402], ["As", "4c", 0.0967, 0.25, 0.8812], ["As", "4c", 0.2285, 0.25, 0.6234]]}}, "notes_on_the_results": {"notes": ["Through its 6 As, Sr1 shares faces with 2 Sr, edges with 5 Sr and 2 Mn, and corners with 13 Sr (Sr–As–Sr 120 to 155°) and 3 Mn. Through its 5 As, Sr2 shares a face with 1 Sr, edges with 6 Sr and 2 Mn, and corners with 9 Sr (Sr–As–Sr 120 to 155°) and 2 Mn. Through its 6 As, Sr3 shares a face with 1 Sr, edges with 7 Sr and 3 Mn, and corners with 10 Sr (Sr–As–Sr 123 to 154°) and 3 Mn. Through its 4 As, Mn shares edges with 7 Sr, and corners with 8 Sr and 2 Mn (Mn–As–Mn 120°).", "The formation energy is relative to fcc Sr (ferromagnetic in r²SCAN+rVV10, unlike the real metal; the moments lower that metal by about 8 meV per Sr atom), antiferromagnetic δ-Mn (lower in r²SCAN+rVV10 than its usual form) and grey As."], "on_the_method": {"known_error": "On compounds with a large volume per atom in our tests, it missed measured formation enthalpies by 0.06 eV per atom and volumes by 1.7% on average. Its competing phases and elements may have used any of our builds. Put on one zero, their energies agreed within 0.13 meV per atom in nine of ten, but about one magnetic run in fifty ended in another state."}}, "run_times": {"relaxation_and_ground_state": ["The learned potential PET-OMat, first guess at the structure, which DFT may not use (28 atoms): 19 s on 4 vCPUs (AMD EPYC).", "r²SCAN+rVV10 single point, 15 runs (spin-polarised): from 20 s (28 atoms, 12 k-points) to 2.2 min (112 atoms, 18 k-points, light settings) on 16 vCPUs (AMD EPYC), summing to 12 min.", "r²SCAN+rVV10 relaxation (28 atoms, 48 k-points, spin-polarised, 5 steps): 62 s on 16 vCPUs (AMD EPYC).", "r²SCAN+rVV10 single point with band energies, 3 runs (28 atoms, 126 k-points, spin-polarised): from 77 s (bands at 17 k-points) to 2.5 min (bands at 87 k-points) on 16 vCPUs (AMD EPYC), summing to 5.5 min.", "Together these used 4.9 vCPU-hours."]}}